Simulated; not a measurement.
{"formula": "CrOCl", "space_group": "Pmmn", "property": "a U for most anions' p and metals' d shells, and the gap", "method": {"name": "ACBN0, starting from the crystal as relaxed in r²SCAN+U+rVV10 (U = 1 eV on Cr)", "program": "Octopus 16.4; Quantum ESPRESSO 7.5", "run_in": "PBEsol+U by ACBN0", "as_run": ["Octopus calculated a U, less its J, for each shell below, from its own orbitals and occupations by ACBN0, self-consistently in PBEsol, starting from the ground state's magnetic order, without spin–orbit coupling and with no atom moved."], "by_quantity": ["band gap: PBEsol with ACBN0's U's"], "in_general": "ACBN0 gives most anions' p shells and most metals' filled or filling d shells a U, from their Hartree–Fock energy, self-consistently in PBEsol without spin–orbit coupling. Its orbitals aren't orthogonalised, which can change gaps by 1 eV. A magnet starts from its ground state's order, and its orbitals' states aren't searched. On 67 crystals, four magnetic, our tests missed measured gaps by 0.5 eV on average, and by up to 2.4. Octopus calculates the U's and the bands, and Quantum ESPRESSO checks the gap with the same U's. Our own scripts read the gaps from them."}, "notes": ["Octopus calculated a U, less its J, for each shell below, from its own orbitals and occupations by ACBN0, self-consistently in PBEsol, starting from the ground state's magnetic order, without spin–orbit coupling and with no atom moved.", "The band edges were sought on the k-mesh, and at the ground state's own edges and nearest valleys."], "structure": {"origin_choice": 2, "cell": {"a": 3.19, "b": 3.858, "c": 7.706}, "sites": [["Cr", "2a", 0.25, 0.25, 0.1091], ["O", "2b", 0.25, 0.75, 0.0538], ["Cl", "2b", 0.25, 0.75, 0.6713]], "relaxed_in": "r²SCAN+U+rVV10 (U = 1 eV on Cr)", "starting_structure": "a calculated one from the Materials Project"}, "values": {"band_gap_by_ACBN0_in_eV": 1.09, "mean_U_of_the_most_electronegative_anion's_p_shell_by_ACBN0_in_eV": 4.4}, "notes_on_the_results": {"notes": ["Hubbard U: Cr 3d 1.98, Cl 3p 2.85 and O 2p 4.43 eV. No other shell gets one. A state counts towards a U by its share on that shell, so the U is smaller, often by half, where the shell's band mixes with another.", "Band gap: those U's give 1.09 eV (Quantum ESPRESSO, which checks it, gives 1.09 eV). In plain PBEsol, on the same structure, the gap is 0.55 eV.", "Moments in those shells, with the ground state's in atomic spheres after them: Cr 3d 2.72 (2.46) μB."]}, "run_times": {"this_calculation": ["Octopus, PBEsol ACBN0 self-consistent DFT+U ground state with a second run without U (6 atoms, 48 k-points, 20×24×46 real-space grid, spin-polarised): 6.9 min on 16 vCPUs (Intel Xeon)."]}}